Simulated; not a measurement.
{"formula": "Zr3Ga5", "space_group": "Cmcm", "property": "Bader charges", "method": {"name": "r²SCAN, with Bader's analysis of the density", "program": "our DFT code", "known_error": "In our tests on over 100 crystals, our DFT code's and VASP's mean charges of an element differed by 0.01 e in the median, and by about 0.3 e at most, in perchlorates, where our DFT code's match a calculation with all the electrons."}, "notes": ["Sites are numbered by element in the order of the structure's list, and are given only where an element's atoms differ by 0.05 e or more.", "A Bader charge is not an oxidation state: in a salt it's usually smaller, and in an alloy it also counts how the atoms share the space.", "Our own script averages the atoms' charges, and gives any maximum of the density on a bond between two like atoms of a non-metal or metalloid to those atoms.", "Electrons between the atoms, as in an electride, count as an atom's unless the density has a maximum there."], "values": {"mean_charges_e": {"Zr": 1.34, "Ga": -0.8}, "charges_of_unlike_sites_e": {"Zr1": 1.3, "Zr2": 1.36, "Ga1": -0.73, "Ga2": -0.8, "Ga3": -0.85}, "mean_basin_volumes_Å3": {"Zr": 15.6, "Ga": 19.0}}, "structure": {"cell": {"a": 8.86, "b": 7.103, "c": 9.018}, "sites": [["Zr", "4c", 0, 0.1409, 0.25], ["Zr", "8e", 0.2957, 0, 0], ["Ga", "4c", 0, 0.5215, 0.25], ["Ga", "8f", 0, 0.1822, 0.5511], ["Ga", "8g", 0.2078, 0.7887, 0.25]], "relaxed_in": "r²SCAN", "starting_structure": "a calculated one from the Materials Project"}, "ground_state": {"method": "r²SCAN", "program": "our DFT code", "energy_above_hull_meV_per_atom": 0, "magnetic_order": "none"}, "run_times": {"this_property": ["Our DFT code, r²SCAN single point with Bader charges (16 atoms, 294 k-points): 19 s on 16 vCPUs (AMD EPYC)."]}}